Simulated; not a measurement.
{"formula": "SrSiN2", "space_group": "P2_1/c", "property": "point defect", "of": {"defect": "N vacancy", "site": ["N", "4e", 0.2932, 0.0899, 0.9162]}, "method": {"name": "r²SCAN supercell at one k-point, searched from several starting structures in PBEsol, corrected for its size, and set against HSE06's band edges", "program": "VASP 6.6.1, with our DFT code for the band edges and the permittivity, and pydefect 0.10.1 for the correction", "known_error": "Seven anion vacancies' levels were 0.6 eV from measured ones on average; formation energies were 0.5 eV off for Schottky and Frenkel pairs, nearly all in halides, and a like calculation of neutral oxygen vacancies was 0.8 eV off."}, "notes": ["Charges from +3 to −1 were calculated, in a supercell of 64 atoms whose images lie 9.6 Å apart. There, at one mean-value k-point, away from Γ, VASP relaxed twelve defect structures with PBEsol, and then, with r²SCAN, the best at each charge that the defect held. A relaxation stops, often at its first step in the second functional, once it is predicted to gain under 4 meV more in the first or 8 meV in the second, and that gain is counted. One that runs out of steps may have up to 50 meV left. The size correction (after Kumagai and Oba) uses a static permittivity of 13.7 to 16.0 by axis. Of two sites it is on the one that is lowest at a charge of +3, by 0.33 eV in PBEsol. Its other charges were started only there, and on another site its levels may differ.", "The remaining notes are on the crystal's structure and ground state.", "The gap in r²SCAN is typically 20 to 30% too narrow, by our tests."], "caution": "Some of these results are doubtful; see the notes after them.", "values": {"host_band_gap_eV": 4.08, "stable_charges": [3, 2, 1, 0, -1], "transition_levels": [{"charges": "+3/+2", "above_valence_band_eV": 0.23, "below_conduction_band_eV": 3.85}, {"charges": "+2/+1", "above_valence_band_eV": 0.55, "below_conduction_band_eV": 3.53}, {"charges": "+1/0", "above_valence_band_eV": 3.09, "below_conduction_band_eV": 0.99}, {"charges": "0/-1", "above_valence_band_eV": 3.2, "below_conduction_band_eV": 0.87}], "formation_energy_with_fermi_level_at_valence_band_top_eV": {"+3": -1.4, "+2": -1.17, "+1": -0.62, "0": 2.46, "-1": 5.67}, "formation_energy_with_fermi_level_in_mid_gap_eV": 1.41, "growth_for_these_energies": {"favours_the_defect": "most", "chemical_potentials_from_elements_at_0_K_eV": {"N": -2.23}, "in_equilibrium_with": ["solid SrSi from the Materials Project"]}, "opposite_growth": {"chemical_potentials_from_elements_at_0_K_eV": {"N": -1.03}, "in_equilibrium_with": ["N₂ gas at 1000 K and 1 bar"], "adds_to_formation_energy_eV": 1.21}, "unpaired_electrons": {"+3": 0, "+2": 1, "+1": 0, "0": 1, "-1": 0}, "capture_of_a_carrier": {"charge_before": 0, "captures": "hole", "zero_phonon_line_eV": 3.09, "relaxation_energy_eV": 1.09, "mean_phonon_energy_meV": 57, "huang_rhys_factor": 19.2, "classical_barrier_to_nonradiative_capture_eV": 0.92, "emission_peak_if_radiative_eV": 2.0, "emission_width_at_300_K_eV": 0.66}}, "structure": {"cell": {"a": 5.995, "b": 7.273, "c": 5.509, "beta": 113.49}, "sites": [["Sr", "4e", 0.1617, 0.0707, 0.3241], ["Si", "4e", 0.3926, 0.6413, 0.4343], ["N", "4e", 0.2819, 0.7274, 0.1188], ["N", "4e", 0.2932, 0.0899, 0.9162]], "relaxed_in": "r²SCAN", "starting_structure": "a measured one from the Crystallography Open Database"}, "ground_state": {"method": "r²SCAN", "program": "our DFT code", "energy_above_hull_meV_per_atom": 0, "magnetic_order": "none"}, "notes_on_the_results": {"notes": ["Aligned by the mean electrostatic potential, HSE06's valence-band top lies 0.58 eV below r²SCAN's, and its conduction-band bottom 0.09 eV above r²SCAN's, whose gap is 3.41 eV with the supercell's settings. Unless it is said below, a deep level stays put while those edges move, so its depth changes by that edge's shift.", "At a charge of +3, its 2 nearest Si (at first 1.77 Å away) move about 0.25 Å outwards. At a charge of +2, with one unpaired electron and 58% of the atoms' spin on four N, its 2 nearest Si (at first 1.77 Å away) move about 0.1 Å outwards. At a charge of +1, its 2 nearest Si (at first 1.77 Å away) move by under 0.05 Å on average. At a charge of 0, with one unpaired electron and 56% of the atoms' spin on two Si and two N, its 2 nearest Si (at first 1.77 Å away) move by under 0.05 Å on average. At a charge of −1, its 2 nearest Si (at first 1.77 Å away) move by under 0.05 Å on average.", "At a charge of 0 the defect can capture a hole from the valence-band top, which frees 3.09 eV. The atoms then move, by 3.4 amu^½ Å in mass-weighted distance, and give 1.09 eV to phonons, so the emission peaks at 2.00 eV. Of that relaxation, 0.30 eV is the correction for the cell's size, mostly for the ions' polarisation beyond it. The motion and its forces are only those within the cell. By the forces that set off that motion, the phonons' mean energy is 57 meV, and so the Huang–Rhys factor is 19. That makes the band 0.59 eV wide at half its height in the cold, and 0.66 eV at 300 K. The two states' parabolas cross 0.92 eV up, which is the classical barrier to capture without light. Any error in HSE06's gap passes into these energies. Stiff modes rule the phonons' mean energy, so the Huang–Rhys factor is a lower bound. In our tests in GaN, this method's emission peaks were 0.15 to 0.9 eV too low.", "That near the valence-band top, and at so high a charge, (+3/+2) may not lie in the gap at all, given the error of the correction for the cell's size.", "N₂ is taken as no richer than at 1000 K and 1 bar, and all else is at 0 K. With the Fermi level less than 0.62 eV above the valence-band top its energy is below zero, so it would form until it had pushed the Fermi level back.", "The level (+3/+2) lies inside r²SCAN's own valence band, and would leave the gap if it moved with that edge to HSE06's. The level (+2/+1) lies inside r²SCAN's own valence band, and would leave the gap if it moved with that edge to HSE06's. The charge 0 is stable by only 0.06 eV, which is within this method's error, so it may not be stable at all. HSE06 often makes so wide a gap too narrow, by a few tenths of an eV or, in the widest, by over 2 eV, so levels may lie further from one edge or both than is given, and one just inside the true gap may be missed. The edges' error also passes into the formation energies of charged states, and of those with a shallow or localised carrier."]}, "run_times": {"this_property": ["Our DFT code, r²SCAN single point (16 atoms, 48 k-points): 7 s on 4 vCPUs (AMD EPYC).", "Our DFT code, HSE06 single point with band energies (16 atoms, 24 k-points, bands at 3 k-points): 47 s on 16 vCPUs (AMD EPYC).", "Our DFT code, r²SCAN single point with band energies (16 atoms, 90 k-points, bands at 4 k-points): 13 s on 4 vCPUs (AMD EPYC).", "Our DFT code, r²SCAN DFPT Γ-point phonons, permittivity and Born charges with their ground state (16 atoms, 48 k-points, further k-points of its own for the field's response): 28 s on 16 vCPUs (AMD EPYC).", "pydefect, finite-size charge corrections, 15 runs: 2 to 4 s each on 4 vCPUs, summing to 46 s.", "Its runs, timed or not, include those on the perfect crystal, and any on an element, but not those behind its hull of competing phases."]}}